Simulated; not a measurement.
{"material": "ZrO2 with La on 6.25% of the cation sites and compensating vacancies on 1.56% of the O sites, with the dopants in quasi-random arrangement 2, stress-free", "series": ["ZrO2 with 2 La on cation sites and 1 anion vacancy, in a cell of 32 formula units, stress-free: the dopants' arrangement changes", "ZrO2 with 2 X on cation sites and 1 anion vacancy, in a cell of 32 formula units, with the dopants in quasi-random arrangement 2, stress-free: the element X changes", "ZrO2 with 2n La on cation sites and n anion vacancies, in a cell of 32 formula units, with the dopants in quasi-random arrangement 2, stress-free: the number n changes"], "method": "Plane-wave PAW DFT in our DFT code, with static nuclei, in a neutral periodic cell of 32 formula units, Zr30La2O63. Structures were searched with the learned potential PET-MAD, which also proposed the steps, and relaxed on r²SCAN+rVV10's forces at the k-point (¼, ¼, ¼). Values in r²SCAN, PBEsol and LDA are each relaxed again in that functional, on its own lattice, and HSE06's are single points on the r²SCAN+rVV10 structures. Energies, gaps and charges are taken on four k-points that include Γ, after a search for lower electronic states, which also tries spin in the main method, and in the others if the gap is narrow. A gap is between the last filled and the first empty level there, a defect's included. The smooth cutoff is centred at 570 eV, or 510 eV in HSE06. The cell's edges are free and its angles held, but for the monoclinic phase's own. The polar phase's long axis is a, its polar and spacer layers alternate along b, and its polar axis is c. Space groups are those of the pure oxides. Each phase was tested for a plateau by relaxing its atoms further, towards 0.001 eV/Å, and then its cell if they moved, and any fall of over 0.5 meV per formula unit was kept. The cations are in one fixed quasi-random arrangement. Coordinations are Hoppe's effective ones, with their weighted bond lengths. PET-MAD tried each compensating vacancy or guest anion on each site in turn, separately in each stress-free phase. The search for the tetragonal phase leans against forms in which Hf and Zr lose their eighth bond, and of two searches for a sevenfold phase, one that keeps it whole is preferred to one that half collapses. Two cells' levels are lined up by the mean electrostatic potential at their O atoms. There is no vibrational, surface or interface energy.", "known_errors": ["The checks against measurements give mean differences, for r²SCAN+rVV10 unless another method is named. Our marks were set beforehand. A value's is in brackets, and changes between compositions or stresses have to be within 50% of their size, with 80% going the right way.", "The polar phase's lattice constants, against measured ones of HfO2 with Ce, Y or Zr and of ZrO2: 0.6% off on 16 values (mark 1%). This met our marks.", "The HSE06 gap, against a film of Hf0.5Zr0.5O2: 6% too high on 1 value (mark 10%). This met our marks.", "The tetragonal phase's energy over the monoclinic's at 0 K, against the heats of that change in hot HfO2 and ZrO2: 28% too high on 2 values (mark 30%); the change is 98% off. This missed our marks.", "Whether the dopants with which one lab found a high remanent polarisation (Y, La, Sr, Ba, Nd, Sm and Er) favour polar over monoclinic HfO2, at 6.25%, more than those with a low one (Al, Ga, In, Mg, Co and Ni): 42 of 42 pairs go the right way. This met our marks. The order within either group wasn't tested.", "Which way HfO2's phases move with more Y, Sr, Ba, Mg or Ce, against experiment: 5 of 6 go the right way. This met our marks. The wrong one is Mg's.", "Other dopants weren't checked, nor the effects of vacancies or strain.", "VASP's r²SCAN+rVV10 differs by 6% on 23 energies (of 36 meV per formula unit on average).", "In undoped crystals, on 33 energies (of 47 meV per formula unit on average), the differences from the RPA are 6% for r²SCAN+rVV10, 33% for r²SCAN, 13% for PBEsol, 35% for LDA and 50% for HSE06.", "A doped cell's stress-free phases are searched twice, the second time harder. So a lower form may remain.", "Another quasi-random arrangement of the dopants changed 84 energies between phases by 24% on average, and 28 meV per formula unit at most."], "doubts": ["Some of these results are doubtful; see the notes after them."], "energy_over_the_polar_phase_meV_per_formula_unit": {"monoclinic (P2₁/c)": {"r²SCAN+rVV10": -10.3, "r²SCAN": -24.0, "PBEsol": -27.3, "HSE06": -32.3, "methods_agree_on_the_sign": "yes among these, but the polar phase isn't kept in LDA"}, "antipolar orthorhombic (Pbca)": {"r²SCAN+rVV10": -14.7, "r²SCAN": -10.2, "PBEsol": -10.1, "HSE06": -5.8, "methods_agree_on_the_sign": "yes among these, but the polar phase isn't kept in LDA"}, "tetragonal (P4₂/nmc)": {"r²SCAN+rVV10": -2.5, "r²SCAN": 3.9, "PBEsol": -3.2, "HSE06": 6.2, "methods_agree_on_the_sign": "no among these, but the polar phase isn't kept in LDA"}}, "lowest_of_these": {"r²SCAN+rVV10": "antipolar", "r²SCAN": "monoclinic", "PBEsol": "monoclinic", "HSE06": "monoclinic"}, "changes": {"from": "ZrO2 with La on 6.25% of the cation sites and compensating vacancies on 1.56% of the O sites, stress-free", "the polar phase's own energy, in meV per formula unit": {"r²SCAN+rVV10": 0.4, "r²SCAN": -0.9, "PBEsol": -0.3, "HSE06": -3.5, "methods_agree_on_the_sign": "too close to tell among these, but the polar phase isn't kept in LDA"}, "the monoclinic (P2₁/c) phase's energy over the polar phase's, in meV per formula unit": {"r²SCAN+rVV10": -0.6, "r²SCAN": -0.4, "PBEsol": -0.8, "HSE06": 1.3, "methods_agree_on_the_sign": "too close to tell among these, but the polar phase isn't kept in LDA"}, "the antipolar orthorhombic (Pbca) phase's energy over the polar phase's, in meV per formula unit": {"r²SCAN+rVV10": -8.6, "r²SCAN": -7.8, "PBEsol": -6.1, "HSE06": -5.9, "methods_agree_on_the_sign": "yes among these, but the polar phase isn't kept in LDA"}, "the tetragonal (P4₂/nmc) phase's energy over the polar phase's, in meV per formula unit": {"r²SCAN+rVV10": -2.8, "r²SCAN": -0.2, "PBEsol": -2.8, "HSE06": 2.1, "methods_agree_on_the_sign": "no among these, but the polar phase isn't kept in LDA"}, "the polar phase's gap, in eV": {"r²SCAN+rVV10": 0.44, "r²SCAN": 0.43, "PBEsol": 0.38, "HSE06": 0.51, "methods_agree_on_the_sign": "yes among these, but the polar phase isn't kept in LDA"}, "the polar phase's last filled and first empty levels, in eV": {"HSE06": [-0.02, 0.49]}}, "phases": {"polar orthorhombic (Pca2₁)": {"search": "PET-MAD relaxed 91 starts, of which 91 kept this phase, and r²SCAN+rVV10 refined 17.", "r²SCAN+rVV10": {"a_b_c_A": [5.282, 5.116, 5.131], "volume_per_cation_site_A3": 34.67, "by_element": {"La": {"coordination": 7.3, "bond_A": 2.436, "bader_charge_e": 2.16}, "Zr": {"coordination": 6.5, "bond_A": 2.141, "bader_charge_e": 2.69}, "O": {"coordination": 3.3, "bond_A": 2.147, "bader_charge_e": -1.35}}, "mean_anion_shifts_from_fluorite_A": {"tetragonal_along_a": 0.312, "polar_along_c": 0.218, "antipolar_along_c": 0.207}, "rms_shift_from_the_pure_phase_A": 0.25}, "r²SCAN": {"a_b_c_A": [5.299, 5.127, 5.143]}, "PBEsol": {"a_b_c_A": [5.264, 5.105, 5.119]}, "gap_eV": {"r²SCAN+rVV10": 4.28, "r²SCAN": 4.31, "PBEsol": 3.78, "HSE06": 5.42}, "lowest_sites_found": [{"what": "anion vacancy", "bonded_sites": ["La", "Zr", "Zr"], "nearest_dopant_A": 2.2}]}, "monoclinic (P2₁/c)": {"search": "PET-MAD relaxed 91 starts, of which 91 kept this phase, and r²SCAN+rVV10 refined 16.", "r²SCAN+rVV10": {"a_b_c_A": [5.311, 5.157, 5.264], "angles_deg": [90.0, 90.0, 98.7], "volume_per_cation_site_A3": 35.62, "by_element": {"La": {"coordination": 6.4, "bond_A": 2.377, "bader_charge_e": 2.14}, "Zr": {"coordination": 6.6, "bond_A": 2.142, "bader_charge_e": 2.68}, "O": {"coordination": 3.4, "bond_A": 2.148, "bader_charge_e": -1.34}}}, "r²SCAN": {"a_b_c_A": [5.357, 5.185, 5.258], "angles_deg": [90.0, 90.0, 99.1]}, "PBEsol": {"a_b_c_A": [5.32, 5.159, 5.242], "angles_deg": [90.0, 90.0, 99.3]}, "LDA": {"a_b_c_A": [5.259, 5.114, 5.211], "angles_deg": [90.0, 90.0, 99.1]}, "gap_eV": {"r²SCAN+rVV10": 3.94, "r²SCAN": 3.97, "PBEsol": 3.47, "LDA": 3.43, "HSE06": 4.97}, "last_filled_and_first_empty_levels'_shifts_from_the_polar_phase_eV": {"HSE06": [0.01, -0.43]}, "lowest_sites_found": [{"what": "anion vacancy", "bonded_sites": ["La", "Zr", "Zr"], "nearest_dopant_A": 2.1}]}, "antipolar orthorhombic (Pbca)": {"search": "PET-MAD relaxed 91 starts, of which 91 kept this phase, and r²SCAN+rVV10 refined 2.", "r²SCAN+rVV10": {"a_b_c_A": [5.295, 5.059, 5.131], "volume_per_cation_site_A3": 34.36, "by_element": {"La": {"coordination": 6.7, "bond_A": 2.416, "bader_charge_e": 2.15}, "Zr": {"coordination": 6.6, "bond_A": 2.145, "bader_charge_e": 2.68}, "O": {"coordination": 3.3, "bond_A": 2.149, "bader_charge_e": -1.35}}}, "r²SCAN": {"a_b_c_A": [5.306, 5.073, 5.145]}, "PBEsol": {"a_b_c_A": [5.281, 5.05, 5.118]}, "LDA": {"a_b_c_A": [5.241, 5.014, 5.078]}, "gap_eV": {"r²SCAN+rVV10": 4.12, "r²SCAN": 4.12, "PBEsol": 3.59, "LDA": 3.59, "HSE06": 5.22}, "last_filled_and_first_empty_levels'_shifts_from_the_polar_phase_eV": {"HSE06": [0.06, -0.13]}, "lowest_sites_found": [{"what": "anion vacancy", "bonded_sites": ["La", "Zr", "Zr"], "nearest_dopant_A": 2.0}]}, "tetragonal (P4₂/nmc)": {"search": "PET-MAD relaxed 123 starts, of which 114 kept this phase, and r²SCAN+rVV10 refined 17.", "r²SCAN+rVV10": {"a_b_c_A": [5.213, 5.117, 5.117], "volume_per_cation_site_A3": 34.13, "by_element": {"La": {"coordination": 7.4, "bond_A": 2.414, "bader_charge_e": 2.13}, "Zr": {"coordination": 6.7, "bond_A": 2.157, "bader_charge_e": 2.69}, "O": {"coordination": 3.3, "bond_A": 2.164, "bader_charge_e": -1.35}}, "rms_shift_from_the_pure_phase_A": 0.15, "share_of_Hf_and_Zr_with_eight_bonds_of_those_that_vacancies_allow": 0.99}, "r²SCAN": {"a_b_c_A": [5.238, 5.128, 5.128]}, "PBEsol": {"a_b_c_A": [5.189, 5.104, 5.104]}, "LDA": {"a_b_c_A": [5.127, 5.065, 5.065]}, "gap_eV": {"r²SCAN+rVV10": 4.3, "r²SCAN": 4.33, "PBEsol": 3.84, "LDA": 3.81, "HSE06": 5.46}, "last_filled_and_first_empty_levels'_shifts_from_the_polar_phase_eV": {"HSE06": [-0.08, -0.04]}, "lowest_sites_found": [{"what": "anion vacancy", "bonded_sites": ["Zr", "Zr", "Zr", "Zr"], "nearest_dopant_A": 4.1}]}, "non-polar orthorhombic (Pbcn)": {"search": "PET-MAD relaxed 171 starts, of which 49 kept this phase, and r²SCAN+rVV10 refined 2.", "not_found": "In r²SCAN+rVV10 it relaxed to a structure nearer to the tetragonal phase. It ended 0.15 Å rms from the pure tetragonal phase, with 1 atom over 0.7 Å from its sites, and 6% of the way to the antipolar phase. That end lies at -2.5 meV per formula unit from the polar phase."}}, "r²SCAN+rVV10_structure_of_the_polar_phase": {"cell_A": [[10.565, 0.0, 0.0], [0.0, 10.232, 0.0], [0.0, 0.0, 10.262]], "fractional_positions": {"La": "0.0052 0.9864 0.0109; 0.0031 0.2651 0.2500", "Zr": "0.0111 0.0075 0.4948; 0.9848 0.2381 0.7522; 0.0050 0.5064 0.9904; 0.0131 0.5089 0.5072; 0.9797 0.7276 0.2553; 0.9853 0.7413 0.7415; 0.2619 0.0093 0.2645; 0.2351 0.0108 0.7444; 0.2640 0.2330 0.9960; 0.2641 0.2413 0.5045; 0.2561 0.4947 0.2722; 0.2337 0.5030 0.7567; 0.2626 0.7510 0.9962; 0.2582 0.7476 0.5008; 0.5148 0.0050 0.9997; 0.5203 0.0089 0.4995; 0.4890 0.2470 0.2478; 0.4865 0.2415 0.7522; 0.5073 0.5107 0.9953; 0.5140 0.5142 0.4985; 0.4826 0.7488 0.2439; 0.4832 0.7430 0.7459; 0.7396 0.0160 0.2460; 0.7376 0.0052 0.7492; 0.7605 0.2430 0.9989; 0.7634 0.2437 0.5027; 0.7257 0.5125 0.2459; 0.7294 0.5048 0.7478; 0.7616 0.7386 0.9931; 0.7617 0.7449 0.4960", "O": "0.1561 0.1126 0.1318; 0.1296 0.1302 0.3851; 0.1328 0.1419 0.6256; 0.1211 0.1460 0.8717; 0.0869 0.4857 0.1702; 0.1643 0.3929 0.4216; 0.0645 0.4085 0.6817; 0.1772 0.4018 0.9277; 0.1035 0.7818 0.1202; 0.1173 0.6363 0.3786; 0.1394 0.6377 0.6286; 0.1094 0.6376 0.8814; 0.1680 0.8917 0.3975; 0.0751 0.8974 0.6535; 0.1818 0.8915 0.8916; 0.3983 0.1139 0.1265; 0.3746 0.1216 0.3794; 0.3881 0.1120 0.6244; 0.3650 0.1022 0.8748; 0.3047 0.3324 0.1755; 0.4097 0.3682 0.4080; 0.3159 0.3427 0.6748; 0.4247 0.3432 0.9233; 0.3703 0.6099 0.1289; 0.3665 0.6242 0.3806; 0.3853 0.6089 0.6266; 0.3614 0.6084 0.8760; 0.3342 0.8593 0.1553; 0.4180 0.8656 0.4044; 0.3255 0.8509 0.6601; 0.4302 0.8427 0.9180; 0.6337 0.1497 0.1274; 0.6153 0.1469 0.3768; 0.6375 0.1400 0.6283; 0.6093 0.1409 0.8773; 0.5558 0.4157 0.1721; 0.6706 0.4056 0.4189; 0.5640 0.4037 0.6677; 0.6702 0.4071 0.9214; 0.6257 0.6469 0.1215; 0.6098 0.6494 0.3738; 0.6352 0.6412 0.6228; 0.6108 0.6430 0.8720; 0.5804 0.9071 0.1716; 0.6779 0.9077 0.4207; 0.5716 0.9033 0.6688; 0.6779 0.9074 0.9227; 0.8702 0.1203 0.1293; 0.8638 0.1076 0.3820; 0.8881 0.1072 0.6262; 0.8548 0.1157 0.8692; 0.8121 0.3640 0.1632; 0.9200 0.3502 0.4460; 0.8135 0.3406 0.6840; 0.9335 0.3362 0.9334; 0.8755 0.6153 0.1193; 0.8598 0.6030 0.3736; 0.8839 0.6104 0.6229; 0.8583 0.5965 0.8716; 0.8405 0.8589 0.1607; 0.9251 0.8431 0.4134; 0.8215 0.8481 0.6590; 0.9084 0.8309 0.8940"}}, "notes_on_the_results": {"doubts": ["The cell that is listed as the polar phase is strongly distorted, and lies 26% of the way to the tetragonal phase. The other energies count from it.", "In LDA, the polar phase relaxed to a structure nearer to the tetragonal phase. It ended 0.32 Å rms from the pure tetragonal phase, with 2 atoms over 0.7 Å from its sites, and 43% of the way to the polar phase."]}, "run_times": ["one phase's search with PET-MAD, and its r²SCAN+rVV10 relaxations in our DFT code, 3 runs (95 atoms): 671 to 803 s each on 4 vCPUs (AMD EPYC).", "one phase's search with PET-MAD, and its r²SCAN+rVV10 relaxations in our DFT code, 5 runs (95 atoms): 875 to 2,878 s each on 8 vCPUs (AMD EPYC, AMD EPYC 9755, Intel Xeon).", "tighter r²SCAN+rVV10 relaxations of the phases in our DFT code, 4 runs (95 atoms): 105 to 209 s each on 8 vCPUs (Intel Xeon).", "one phase's search with PET-MAD, and its r²SCAN+rVV10 relaxations in our DFT code, 2 runs (95 atoms): 131 to 421 s each on 16 vCPUs (AMD EPYC).", "r²SCAN+rVV10 single points in our DFT code, with a search for lower electronic states and Bader charges (95 atoms): 1,985 s on 8 vCPUs (Intel Xeon).", "the phases, bands and saddle relaxed again in r²SCAN, in our DFT code, with steps from PET-MAD (95 atoms): 2,800 s on 8 vCPUs (Intel Xeon).", "tighter r²SCAN relaxations of the phases in our DFT code (95 atoms): 294 s on 8 vCPUs (AMD EPYC).", "r²SCAN single points in our DFT code, with a search for lower electronic states (95 atoms): 727 s on 8 vCPUs (Intel Xeon).", "the phases, bands and saddle relaxed again in PBEsol, in our DFT code, with steps from PET-MAD (95 atoms): 3,157 s on 8 vCPUs (Intel Xeon).", "tighter PBEsol relaxations of the phases in our DFT code (95 atoms): 241 s on 8 vCPUs (AMD EPYC).", "PBEsol single points in our DFT code, with a search for lower electronic states (95 atoms): 191 s on 8 vCPUs (AMD EPYC).", "the phases, bands and saddle relaxed again in LDA, in our DFT code, with steps from PET-MAD (95 atoms): 397 s on 8 vCPUs (Intel Xeon).", "tighter LDA relaxations of the phases in our DFT code (95 atoms): 158 s on 8 vCPUs (Intel Xeon).", "LDA single points in our DFT code, with a search for lower electronic states (95 atoms): 65 s on 8 vCPUs (AMD EPYC).", "HSE06 single points in our DFT code, with a search for lower electronic states (95 atoms): 3,221 s on 16 vCPUs (Intel Xeon)."]}